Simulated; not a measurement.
{"formula": "Ag5Mn2F12", "space_group": "C2/m", "property": "electric field gradients and quadrupole couplings", "method": {"name": "r²SCAN+U (U = 1.7 eV on Mn)", "program": "dft", "known_error": "In our tests on 74 crystals, none a known magnet or with a U, 83 quadrupole couplings lay typically 10% from the measured ones, but small ones can be far off, and in four salts with nearly degenerate d orbitals Fe's Mössbauer splittings were mostly 1.6 to 3 times too large."}, "notes": ["The gradients are for atoms at rest. Vzz is the tensor's principal value of largest size. A coupling is the size of eQVzz/h, for the isotope's tabulated quadrupole moment Q (Stone, IAEA, INDC(NDS)-0833, 2021). A site's number counts its element's sites in the structure's order.", "The gradients are those of the magnetic state, whose order, uneven filling of the orbitals or slight distortion can give a site a gradient or an asymmetry that the structure's symmetry forbids. Where it makes a site's atoms differ, the largest is given. An NQR line leaves out the hyperfine field of that order, which would split it.", "The remaining notes are on the crystal's structure and ground state.", "r²SCAN+U can choose the wrong magnetic order, or give one to a crystal that really has none."], "caution": "The crystal's structure or ground state is in some doubt; see the notes after the results.", "structure": {"cell": {"a": 12.522, "b": 6.222, "c": 7.481, "beta": 109.2}, "sites": [["Ag", "2a", 0, 0, 0], ["Ag", "4i", 0.2925, 0, 0.0989], ["Ag", "4i", 0.304, 0, 0.6961], ["Mn", "4h", 0, 0.2495, 0.5], ["F", "4i", 0.009, 0, 0.6738], ["F", "4i", 0.4935, 0, 0.322], ["F", "8j", 0.1342, 0.2315, 0.0634], ["F", "8j", 0.1531, 0.2584, 0.5679]], "relaxed_in": "r²SCAN+U (U = 1.7 eV on Mn)", "starting_structure": "a calculated one from the Alexandria database"}, "values": {"sites": {"Ag1": {"Vzz_1e21_V_per_m2": -12.8, "asymmetry": 0.27}, "Ag2": {"Vzz_1e21_V_per_m2": 6.52, "asymmetry": 0.49}, "Ag3": {"Vzz_1e21_V_per_m2": 4.4, "asymmetry": 0.07}, "Mn": {"Vzz_1e21_V_per_m2": 4.91, "asymmetry": 0.03, "Vzz_axis": "towards a neighbouring F", "isotope": "55Mn", "quadrupole_coupling_size_MHz": 39.1, "highest_NQR_line_MHz": 11.7}, "F1": {"Vzz_1e21_V_per_m2": -7.64, "asymmetry": 0.39}, "F2": {"Vzz_1e21_V_per_m2": -4.28, "asymmetry": 0.78}, "F3": {"Vzz_1e21_V_per_m2": 9.43, "asymmetry": 0.3}, "F4": {"Vzz_1e21_V_per_m2": 11.0, "asymmetry": 0.14}}}, "ground_state": {"method": "r²SCAN+U", "program": "dft", "energy_above_hull_meV_per_atom": 50, "magnetic_order": "ferrimagnetic", "kind_of_order_is_decided_in_this_method": false}, "notes_on_the_results": {"notes": ["By Löwdin's projections, Mn's d orbitals hold 4.89 electrons, and dxy + dx²−y² − (dxz + dyz)/2 − dz² is +0.48, with z along the axis of Vzz. These counts move charge from anions to cations, so they compare only between sites with like neighbours, and to about 0.03 electron. A positive imbalance makes Vzz more positive, but uneven p orbitals, which aren't counted, often outweigh it.", "The remaining notes are on the crystal's structure and ground state.", "The magnetic order is undecided, since the lowest states are too close to rank with confidence.", "The gap depends on the order: in r²SCAN+U and on the same k-points, another state, with opposed spins and no net moment, has a gap that is 0.05 eV wider.", "The electrons with a U may settle in several states, and this is the lowest that a search found in this cell.", "The crystal has moments on Ag, which has no U, and in our tests on such compounds the gap in r²SCAN+U was typically a third of HSE06's."]}, "run_times": {"this_property": ["r²SCAN+U single point with electric field gradients (19 atoms, 144 k-points, spin-polarised): 37 s on 16 vCPUs (AMD EPYC).", "r²SCAN+U single point (19 atoms, 144 k-points, spin-polarised): 44 s on 16 vCPUs (AMD EPYC).", "Together these used 22 vCPU-minutes."]}}